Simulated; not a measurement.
{"formula": "CsNaLiAs", "space_group": "P2_1/m", "property": "refractive index and optical absorption", "method": {"name": "r²SCAN+rVV10 by independent particles, moved to HSE06's gap, without excitons, local fields, phonons or spin–orbit coupling", "program": "dft", "known_error": "In our tests on 54 crystals with direct gaps over 1.2 eV, it missed the refractive index measured below the gap by 3% on average, while Abbe numbers were about a quarter too high, and absorption near the edge was often only half the measured."}, "notes": ["The onsets share the error of HSE06's gap. In our tests on 150 semiconductors to which it gave 1 to 4 eV, HSE06 missed the measured gap by 0.3 eV on average, and was up to about 1 eV too narrow in ionic ones."], "caution": "Some of these results are doubtful; see the notes after them.", "values": {"refractive_index_at_long_wavelengths": 2.49, "electronic_permittivity": 6.22, "refractive_index_at_589_nm": 2.99, "refractive_index_at_589_nm_by_polarisation": {"along b": 2.74, "at 13° from a": 2.98, "at 11° from c": 3.25}, "birefringence_at_long_wavelengths": 0.16, "birefringence_at_589_nm": 0.504, "abbe_number": null, "onset_of_direct_absorption_at_1_per_μm_eV": 1.49, "onset_above_band_gap_eV": 0.4, "onset_of_direct_absorption_at_10_per_μm_eV": 2.19, "direct_absorption_at_589_nm_per_μm": 7.6, "efficiency_of_an_ideal_solar_cell_0.5_μm_thick_by_direct_absorption_percent": 25.4}, "structure": {"cell": {"a": 7.297, "b": 4.73, "c": 6.848, "beta": 91.93}, "sites": [["Cs", "2e", 0.226, 0.25, 0.0932], ["Na", "2e", 0.4601, 0.25, 0.6232], ["Li", "2e", 0.0653, 0.25, 0.5729], ["As", "2e", 0.77, 0.25, 0.3492]], "relaxed_in": "r²SCAN+rVV10", "starting_structure": "a calculated one from the Open Quantum Materials Database"}, "ground_state": {"method": "r²SCAN+rVV10", "program": "dft", "energy_above_hull_meV_per_atom": 22, "magnetic_order": "none"}, "notes_on_the_results": {"notes": ["Every transition is moved up by 0.22 eV, which makes the least direct gap 1.09 eV, as in HSE06. That is also its band gap.", "The transition across r²SCAN+rVV10's least direct gap, at Γ, is weak: its Kane energy 2|p|²/m is 0.84 eV, as a mean over polarisations. The first transition at that point whose mean Kane energy is 1 eV or more lies 0.41 eV higher.", "Direct absorption that is under 1 per μm, but can still matter in a thick piece, begins at the least direct gap of 1.09 eV.", "Some polarisation reaches 1 per μm at 1.13 eV, and at 1.72 eV all of them do, a spread of 0.59 eV. The first polarisation lies along b and the last at 43° from a, 90° apart.", "Up to 8 eV, the mean ε₂, smoothed by 0.1 eV, has peaks of 8.5 at 3.3 eV and 8.1 at 3.8 eV.", "Light of 589 nm lies above the direct gap, so the index there is the real part of a complex one, which we haven't tested and which can change fast with the wavelength. The mean index rises by 0.2383 from 656 to 486 nm, for an Abbe number of 8.4, which doesn't count, since the crystal absorbs at or near those wavelengths.", "Sunlight (AM1.5G) offers 44.4 mA/cm² above the band gap of 1.09 eV, of which a film 500 nm thick on a mirror, with no reflection at its front, absorbs 34.9. With only the radiative loss of a perfect absorber with that gap, a film's efficiency would be 25.4%.", "The remaining notes are on the crystal's structure and ground state.", "At its size, the gap in r²SCAN+rVV10 is typically 20 to 40% too narrow, by our tests, and can be under half the real one."]}, "run_times": {"this_property": ["HSE06 single point with band energies (8 atoms, 64 k-points, bands at 1 k-point): 16 s on 16 vCPUs (Intel Xeon).", "r²SCAN+rVV10 single point with independent-particle optics (8 atoms, 144 k-points, 72-point k-mesh for the optics, 78 bands, k·p interpolation between the k-points): 75 s on 4 vCPUs (Intel Xeon).", "r²SCAN+rVV10 single point with independent-particle optics (8 atoms, 144 k-points, 1 k-point for the optics, 14 empty bands): 44 s on 4 vCPUs (Intel Xeon).", "Together these used 12 vCPU-minutes."]}}